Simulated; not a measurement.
{"formula": "Cu3Mg(OH)6Cl2", "space_group": "P-3m1", "property": "relaxed structure and ground state", "method": {"name": "revPBE+D3", "program": "dft", "in_general": "The crystal is relaxed with density functional theory in a plane-wave PAW code, using revPBE+D3, with spin. That is revPBE, a GGA functional, with the D3(BJ) correction for dispersion forces. DFT starts from a learned potential's guess (PET-MAD or PET-OMat) where that lies near the starting structure, and from the starting structure too where the guess goes far. A few collinear magnetic orders are tried wherever a moment survives, and the relaxation keeps the starting symmetry unless such an order lowers it. All this is at 0 K, for perfectly ordered crystals, without zero-point energy, spin–orbit coupling or a Hubbard U."}, "caution": "Some of these results are doubtful; see the notes after them.", "values": {"volume_Å3_per_atom": 10.66, "density_g_per_cm3": 3.36, "formation_energy_eV_per_atom": -0.967, "band_gap_eV": 0.76, "least_direct_gap_eV": 0.83, "magnetic_order": "antiferromagnetic", "net_spin_moment_μB_per_formula_unit": 0.0, "largest_atomic_spin_moment_μB": 0.62}, "structure": {"cell": {"a": 6.254, "c": 5.663}, "sites": [["Cu", "3e", 0.5, 0, 0], ["Mg", "1a", 0, 0, 0], ["O", "6i", 0.1743, 0.8257, 0.1632], ["H", "6i", 0.2017, 0.7983, 0.3287], ["Cl", "2d", "1/3", "2/3", 0.621]], "relaxed_in": "revPBE+D3", "starting_structure": "a measured one from the Crystallography Open Database", "before_relaxation": {"space_group": "P-3m1", "cell": {"a": 6.273, "c": 5.747}, "sites": [["Cu", "3e", 0.5, 0, 0], ["Mg", "1a", 0, 0, 0], ["O", "6i", 0.1759, 0.8241, 0.1558], ["H", "6i", 0.203, 0.797, 0.283], ["Cl", "2d", "1/3", "2/3", 0.6364]]}}, "measured": ["Measured at 293 K: a = 6.273 Å and c = 5.747 Å (Malcherek and Schlüter, Acta Crystallographica B, 2007; COD 2102738). The relaxed volume is 2.1% smaller. In the measured cell, the relaxed fractional coordinates put every atom but H within 0.09 Å of its measured place, and every H within 0.27 Å. A measured place of H is often rough, above all where it was found with X-rays, which hardly see H and put it too near the atom that it is bonded to."], "notes_on_the_results": {"notes": ["Relaxed Cu₃Mg(OH)₆Cl₂: space group P-3m1, 18 atoms in the primitive cell, 10.66 Å³ per atom, 3.36 g/cm³", "Neighbours: Cu has 4 O at 1.99 Å and 2 Cl at 2.80 Å [CuO₄Cl₂ octahedron, uneven bonds, angles 83 to 97°]. Mg has 6 O at 2.10 Å [MgO₆ octahedron, angles 78 to 102°]. O has 1 H at 0.98 Å, 2 Cu at 1.99 Å and 1 Mg at 2.10 Å. H has 1 O at 0.98 Å, and faces 1 Cl at 2.18 Å (O–H···Cl 157°). Cl has 3 H at 2.18 Å on other atoms and 3 Cu at 2.80 Å. The shortest Cu–Cu distance is 3.13 Å and Cu–Mg 3.13 Å.", "The strongest bonds, judged by their lengths, form layers, and the shortest contact between those is H–Cl at 2.18 Å. Between atoms other than H it is O–Cl at 3.11 Å.", "DFT ends in this structure both from the starting structure and from a learned potential's guess.", "Formation energy: −0.967 eV per atom, from fcc Cu (space group Fm-3m), hcp Mg (space group P6_3/mmc), O₂ molecules, H₂ molecules and Cl₂ molecules.", "Magnetism: antiferromagnetic, with no net moment. Spins are opposed in 1/3 of the Cu–Cu pairs at 3.13 Å. The spins form (100) layers 2.7 Å apart, two up and two down. The moments within atomic spheres, whose radii are about 0.4 of each atom's shortest bond and so grow with it, are Cu ±0.62; O ±0.07 and 0.00 μB.", "This is the lowest state found from eight collinear starts. On the structure relaxed from parallel spins, rougher runs with fewer k-points give the states these energies in meV per Cu, by the share of Cu–Cu pairs that are opposed: this order (1/3 at 3.13 Å, 2/3 at 5.42 Å and none at 5.66 Å), −0.7; parallel, 0; none at 3.13 Å, none at 5.42 Å and all at 5.66 Å, +0.1; 2/3 at 3.13 Å, 1/3 at 5.42 Å and all at 5.66 Å, +0.9. With each relaxed and with the full k-points, this state lies 1.2 meV per Cu below parallel spins. The list leaves out further states, from +1.0 up.", "This order shifts atoms by up to 0.02 Å, which is averaged out in the structure above.", "Band gap (revPBE+D3): 0.76 eV, indirect. The least direct gap is 0.83 eV. That is in the zone of the magnetic cell, which is twice as large as the crystal's primitive cell and folds its bands."]}, "run_times": {"this_calculation": ["revPBE+D3 single point, 9 runs: from 7 s (18 atoms, 80 k-points, light settings) to 28 s (18 atoms, 288 k-points, spin-polarised) on 4 vCPUs (AMD EPYC), summing to 2.4 min.", "revPBE+D3 single point, 4 runs (36 atoms, spin-polarised, light settings): from 4 s (36 k-points) to 19 s (40 k-points) on 16 vCPUs, summing to 42 s.", "revPBE+D3 relaxation, 4 runs (spin-polarised): from 5 s (18 atoms, 243 k-points, 2 steps) to 2.3 min (36 atoms, 126 k-points, 4 steps) on 16 vCPUs, summing to 2.8 min.", "revPBE+D3 relaxation (18 atoms, 4×4×4 k-mesh, spin-polarised, 7 steps): 28 s on 4 vCPUs (AMD EPYC).", "revPBE+D3 single point with band energies, 2 runs (36 atoms, 126 k-points, spin-polarised): 61 s (bands at 38 k-points) and 62 s (bands at 121 k-points) on 16 vCPUs (AMD EPYC).", "s-dftd3, D3 dispersion energies at several volumes (18 atoms): 1 s on 4 vCPUs (AMD EPYC).", "Together these used 1.7 vCPU-hours."]}}